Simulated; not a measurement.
{"formula": "K2CrO4", "space_group": "Pnma", "property": "the optical frequencies, with the atoms that move in each", "method": {"name": "lattice dynamics at Γ, starting from the crystal as relaxed in rev-vdW-DF2", "program": "VASP 6.6.1", "run_in": "rev-vdW-DF2", "as_run": ["VASP calculated the vibrations at Γ from displacements in rev-vdW-DF2, for the relaxed crystal."], "in_general": "The harmonic frequencies at the zone centre of the primitive cell are calculated in the ground state's own method and magnetic order, for a metal or an insulator. They leave out the longitudinal shift, anharmonicity and the rest of the zone, so they can't show that a crystal is stable. Against 15 or more crystals' measurements, r²SCAN's and HSE06's highest frequency was typically 2 or 3% off, more if soft. Our DFT code gives the force constants, or VASP the forces on displaced atoms, from which our own scripts take them. The scripts impose the crystal's symmetry and the acoustic sum rule, and find the modes."}, "notes": ["VASP calculated the vibrations at Γ from displacements in rev-vdW-DF2, for the relaxed crystal."], "structure": {"cell": {"a": 7.641, "b": 5.868, "c": 10.346}, "sites": [["K", "4c", 0.0132, 0.25, 0.1973], ["K", "4c", 0.336, 0.25, 0.915], ["Cr", "4c", 0.2706, 0.25, 0.5782], ["O", "4c", 0.1989, 0.25, 0.427], ["O", "4c", 0.4862, 0.25, 0.5812], ["O", "8d", 0.1949, 0.0203, 0.6518]], "relaxed_in": "rev-vdW-DF2", "starting_structure": "a measured one from the Crystallography Open Database"}, "values": {"lowest_optical_vibration_at_Γ_in_cm⁻¹": 24, "highest_vibration_at_Γ_without_the_longitudinal_shift_in_cm⁻¹": 947}, "notes_on_the_results": {"notes": ["Optical vibrations at Γ in cm⁻¹, each with the element that has the largest share of its kinetic energy: 24 (57% O), 24 (58% O), 36 (87% O), 51 (92% O), 54 (59% O), 58 (62% O), 60 (38% K), 66 (62% O), 72 (58% K), 77 (61% O), 86 (82% K), 86 (39% O), 87 (37% O), 91 (80% O), 93 (80% K), 95 (76% K), 95 (68% K), 96 (45% O), 108 (62% K), 108 (77% O), 110 (69% K), 110 (70% K), 112 (91% O), 113 (45% K), 114 (52% O), 117 (66% K), 120 (54% O), 122 (71% O), 124 (73% O), 124 (74% K), 133 (56% K), 137 (94% K), 138 (63% K), 140 (53% K), 143 (63% K), 145 (68% K), 146 (77% K), 146 (56% K), 155 (76% K), 160 (79% K), 162 (86% K), 166 (65% K), 172 (61% K), 178 (90% K), 178 (82% K), 338 (100% O), 341 (99% O), 344 (100% O), 345 (99% O), 346 (100% O), 349 (100% O), 350 (99% O), 356 (99% O), 381 (75% O), 384 (75% O), 385 (77% O), 386 (75% O), 387 (78% O), 388 (78% O), 388 (77% O), 393 (78% O), 399 (78% O), 401 (79% O), 402 (80% O), 404 (78% O), 879 (89% O), 880 (96% O), 880 (98% O), 881 (99% O), 889 (77% O), 897 (66% O), 897 (66% O), 898 (66% O), 899 (66% O), 899 (70% O), 903 (68% O), 906 (68% O), 921 (66% O), 923 (68% O), 936 (67% O), 947 (69% O). In a polar crystal these are the transverse frequencies.", "Each element's frequency in cm⁻¹, if one of its atoms moved in every primitive cell, all in step, with the other atoms held, as a root mean square over sites and directions: K 126, Cr 560 and O 506. The root mean square of all the frequencies at Γ, with the three acoustic ones as zero, is 442 cm⁻¹."]}, "run_times": {"this_calculation": ["VASP, rev-vdW-DF2 forces in one displaced cell for Γ phonons, 26 runs (28 atoms, 36 k-points): 4.6 to 16 min each on 16 vCPUs, summing to 3.5 h."]}}